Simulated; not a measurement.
{"formula": "Hf2Ti3Zn3", "space_group": "Pmmm", "property": "magnetic ground state among collinear orders", "method": {"name": "r²SCAN", "program": "dft", "known_error": "On metals with no moment on V to Ni or in an f shell in our tests, it told rightly whether a magnet has a net moment or is an antiferromagnet in 4 of 7, gave moments to 7 of 18 that have no magnetic order, and made weak magnets' moments several times too large. Its competing phases and elements may have used any of our builds. Put on one zero, their energies agreed within 0.13 meV per atom in nine of ten, but about one magnetic run in fifty ended in another state."}, "notes": ["The moments are spins alone, and a site's is that within a sphere whose radius is about 0.4 of its atom's shortest bond.", "A label such as Ti1 counts that element's sites, in the structure's order.", "The values with spin–orbit coupling rest on a further run, with no atom moved and the spins started along c. All the others leave it out.", "r²SCAN can give a metal moments that are too large, or that the real one lacks, and can choose the wrong order."], "caution": "Some of these results are doubtful; see the notes after them.", "values": {"magnetic_order": "antiferromagnetic", "kind_of_order_is_decided_in_this_method": true, "net_moment_μB_per_formula_unit": 0.0, "site_moments_μB": {"Ti1": [0.77, -0.77], "Ti2": [0.89, -0.89]}, "with_spin_orbit": {"sizes_of_spin_moments_μB": {"Ti": {"from": 0.77, "to": 0.89}}}, "without_it_on_the_same_k_points": {"sizes_of_spin_moments_μB": {"Ti": {"from": 0.77, "to": 0.9}}}, "list_of_orders": [{"order": "the ground state's order (spins opposed in all of the Ti1–Ti2 pairs at 2.93 Å, none of the Ti2–Ti2 pairs at 3.90 Å, none of the Ti1–Ti1 pairs at 4.09 Å, all at 4.14 Å and none of the Ti2–Ti2 pairs at 4.19 Å)", "energy_meV_per_magnetic_atom": -34}, {"order": "spins opposed in all of the Ti1–Ti2 pairs at 2.93 Å, all of the Ti2–Ti2 pairs at 3.90 Å, none of the Ti1–Ti1 pairs at 4.09 Å, all at 4.14 Å and none of the Ti2–Ti2 pairs at 4.19 Å", "energy_meV_per_magnetic_atom": -24}, {"order": "spins opposed in half of the Ti1–Ti2 pairs at 2.93 Å, none of the Ti2–Ti2 pairs at 3.90 Å, all of the Ti1–Ti1 pairs at 4.09 Å, none at 4.14 Å and all of the Ti2–Ti2 pairs at 4.19 Å", "energy_meV_per_magnetic_atom": -15.5}, {"order": "spins opposed in all of the Ti1–Ti2 pairs at 2.93 Å, none of the Ti2–Ti2 pairs at 3.90 Å, none of the Ti1–Ti1 pairs at 4.09 Å, none at 4.14 Å and none of the Ti2–Ti2 pairs at 4.19 Å", "energy_meV_per_magnetic_atom": 0}]}, "structure": {"cell": {"a": 4.117, "b": 4.139, "c": 8.051}, "sites": [["Hf", "2q", 0, 0, 0.2535], ["Ti", "1e", 0, 0.5, 0], ["Ti", "2t", 0.5, 0.5, 0.2607], ["Zn", "1b", 0.5, 0, 0], ["Zn", "1d", 0.5, 0, 0.5], ["Zn", "1g", 0, 0.5, 0.5]], "relaxed_in": "r²SCAN", "starting_structure": "a calculated one from the Alexandria database"}, "ground_state": {"method": "r²SCAN", "program": "dft", "energy_above_hull_meV_per_atom": 56}, "notes_on_the_results": {"notes": ["By their coarse meshes of k-points, the list's energies can be several meV off.", "Spins are opposed in all of the Ti1–Ti2 pairs at 2.94 Å and in none of the Ti2–Ti2 pairs at 3.85 Å. The spins form alternating (210) layers, 1.8 Å apart.", "This is the lowest state found from 16 collinear starts. The list's distances and energies, per Ti, are from rougher runs with fewer k-points, on the structure relaxed from parallel spins. With the two compared states relaxed and with the full k-points, this state lies 35 meV per Ti below the state that parallel spins led to. Some spins of a parallel start turned over by themselves, so there is no relaxed parallel state to compare with. The list leaves out further states, from −12.6 up."]}}